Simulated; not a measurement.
{"formula": "RbCoF4", "space_group": "P-1", "property": "magnetic ground state among collinear orders", "method": {"name": "r²SCAN+U (U = 2.3 eV on Co)", "program": "dft", "known_error": "On oxides and halides with a U in our tests, it told rightly whether a magnet has a net moment or is an antiferromagnet in 158 of 184, missed measured ordered moments by 0.3 μB on average, and gave an order to 10 of 11 that really have none. Its competing phases and elements may have used any of our builds. Put on one zero, their energies agreed within 0.13 meV per atom in nine of ten, but about one magnetic run in fifty ended in another state."}, "notes": ["The moments are spins alone, and a site's is that within a sphere whose radius is about 0.4 of its atom's shortest bond.", "A label such as F2 counts that element's sites, in the structure's order.", "In our tests on five chlorides and bromides, the gap in r²SCAN with a U was up to 1.5 eV too narrow. We have tested no fluoride, whose gap may be several eV too narrow."], "caution": "Some of these results are doubtful; see the notes after them.", "values": {"magnetic_order": "antiferromagnetic", "kind_of_order_is_decided_in_this_method": true, "net_moment_μB_per_formula_unit": 0.0, "site_moments_μB": {"Co": [3.05, -3.05], "F2": [0.14, -0.14], "F3": [0.14, -0.14], "F4": [0.2, -0.2]}, "list_of_orders": [{"order": "the ground state's order (spins opposed in none of the Co–Co pairs at 3.01 Å, all at 3.04 Å, all at 5.41 Å and none at 5.57 Å)", "energy_meV_per_magnetic_atom": -3.5}, {"order": "spins opposed in none of the Co–Co pairs at 3.01 Å, all at 3.04 Å, all at 5.41 Å and all at 5.57 Å", "energy_meV_per_magnetic_atom": -3.4}, {"order": "spins opposed in none of the Co–Co pairs at 3.01 Å, all at 3.04 Å, none at 5.41 Å and none at 5.57 Å", "energy_meV_per_magnetic_atom": -3.1}, {"order": "spins opposed in none of the Co–Co pairs at 3.01 Å, all at 3.04 Å, none at 5.41 Å and all at 5.57 Å", "energy_meV_per_magnetic_atom": -3.1}, {"order": "parallel spins", "energy_meV_per_magnetic_atom": 0}, {"order": "spins opposed in all of the Co–Co pairs at 3.01 Å, all at 3.04 Å, all at 5.41 Å and none at 5.57 Å", "energy_meV_per_magnetic_atom": 1.9}]}, "structure": {"cell": {"a": 4.96, "b": 6.375, "c": 7.119, "alpha": 67.41, "beta": 68.62, "gamma": 87.91}, "sites": [["Rb", "2i", 0.2237, 0.325, 0.3464], ["Co", "2i", 0.317, 0.1082, 0.8674], ["F", "2i", 0.0084, 0.0441, 0.153], ["F", "2i", 0.2249, 0.4011, 0.7366], ["F", "2i", 0.4277, 0.7947, 0.0219], ["F", "2i", 0.4114, 0.8824, 0.3865]], "relaxed_in": "r²SCAN+U (U = 2.3 eV on Co)", "starting_structure": "a calculated one from the Alexandria database"}, "ground_state": {"method": "r²SCAN+U", "program": "dft", "energy_above_hull_meV_per_atom": 42}, "notes_on_the_results": {"notes": ["By their coarse meshes of k-points, the list's energies can be several meV off.", "The crystal lies 42 meV per atom above another structure of this formula, one built by analogy with a form of RbMnF₄, in space group Pbcm.", "Spins are parallel out to 3.01 Å, and opposed in all of the Co–Co pairs at 3.06 Å. The spins form alternating (110) layers, 3.4 Å apart.", "This is the lowest state found from 17 collinear starts. The list's distances and energies, per Co, are from rougher runs with fewer k-points, on the structure relaxed from parallel spins. With the two compared states relaxed and with the full k-points, this state lies 4.5 meV per Co below parallel spins. The list leaves out further states, from −0.6 up.", "The electrons with a U may settle in several states, and this is the lowest that a search found in this cell."]}}